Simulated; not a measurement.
{"formula": "TlYCu2F8", "space_group": "I422", "property": "magnetic ground state among collinear orders", "method": {"name": "r²SCAN", "program": "dft", "known_error": "On insulators without a U in our tests, it told rightly whether a magnet has a net moment or is an antiferromagnet in 124 of 135, missed measured ordered moments by 0.4 μB on average, and gave an order to 9 of 22 that really have none. Its competing phases and elements may have used any of our builds. Put on one zero, their energies agreed within 0.13 meV per atom in nine of ten, but about one magnetic run in fifty ended in another state."}, "notes": ["The moments are spins alone, and a site's is that within a sphere whose radius is about 0.4 of its atom's shortest bond.", "The values with spin–orbit coupling rest on a further run, with no atom moved and the spins started along c. All the others leave it out."], "caution": "Some of these results are doubtful; see the notes after them.", "structure": {"cell": {"a": 5.823, "c": 10.16}, "sites": [["Tl", "2a", 0, 0, 0], ["Y", "2b", 0, 0, 0.5], ["Cu", "4d", 0, 0.5, 0.25], ["F", "16k", 0.1287, 0.3006, 0.6235]], "relaxed_in": "r²SCAN", "starting_structure": "a calculated one, made by putting other elements into a structure from the Materials Project or the Crystallography Open Database and relaxing it with the learned potential PET-OMat"}, "values": {"magnetic_order": "antiferromagnetic", "kind_of_order_is_decided_in_this_method": true, "net_moment_μB_per_formula_unit": 0.0, "site_moments_μB": {"Cu": [0.77, -0.77], "F": [0.06, -0.06]}, "with_spin_orbit": {"sizes_of_spin_moments_μB": {"Cu": 0.76}}, "without_it_on_the_same_k_points": {"sizes_of_spin_moments_μB": {"Cu": 0.77}}, "list_of_orders": [{"order": "the ground state's order (spins opposed in none of the Cu–Cu pairs at 4.12 Å and all at 5.08 Å)", "energy_meV_per_magnetic_atom": -0.6}, {"order": "spins opposed in all of the Cu–Cu pairs at 4.12 Å and none at 5.08 Å", "energy_meV_per_magnetic_atom": -0.3}, {"order": "spins opposed in half of the Cu–Cu pairs at 4.12 Å and half at 5.08 Å", "energy_meV_per_magnetic_atom": -0.1}, {"order": "spins opposed in half of the Cu–Cu pairs at 4.12 Å and all at 5.08 Å", "energy_meV_per_magnetic_atom": -0.1}, {"order": "parallel spins", "energy_meV_per_magnetic_atom": 0}]}, "ground_state": {"method": "r²SCAN", "program": "dft", "energy_above_hull_meV_per_atom": 37}, "notes_on_the_results": {"notes": ["By their coarse meshes of k-points, the list's energies can be several meV off.", "The lowest orders that were compared lie within 1 meV per magnetic atom of each other, so in this method the crystal would order only below about 10 K, if at all, unless other pairs of spins couple more strongly.", "Spins are parallel out to 4.12 Å, and opposed in all of the Cu–Cu pairs at 5.08 Å and in none at 5.82 Å. The spins form alternating (001) layers, 5.1 Å apart.", "This is the lowest state found from eight collinear starts. The list's distances and energies, per Cu, are from rougher runs with fewer k-points, on the structure relaxed from parallel spins. With the full k-points, and relaxed only where that promised a gain, this state lies 0.6 meV per Cu below parallel spins. Relaxing this order promised next to no gain, so its structure is the one to which the parallel start relaxed. The list leaves out further states, from −0.1 up.", "Without a U, the gap in r²SCAN of a compound with moments on an open d shell can be several times too narrow."]}}